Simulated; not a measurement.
{"formula": "HfMn2Si2", "space_group": "I4/mmm", "property": "plasma frequency and Fermi velocity", "method": {"name": "r²SCAN", "program": "The DFT code and BoltzTraP2 26.3.1", "known_error": "In our tests on 28 metals, its plasma frequencies missed the measured ones by 13% in the median and were mostly too high, most of all in the magnets Fe and FeSn, at 1.7 and 2.6 times the measured."}, "notes": ["BoltzTraP2 interpolated the bands from 1724 irreducible k-points. The sums over the Fermi surface are at 300 K, without spin–orbit coupling. The plasma frequency is Drude's, unscreened. All electrons are taken to have one mean free path λ, which isn't calculated. Correlations that make electrons heavier are left out.", "These are the figures of the magnetic order that is given, and can change much with that order.", "The remaining notes are on the crystal's structure and ground state.", "r²SCAN can give a metal moments that are too large, or that the real one lacks, and can choose the wrong order."], "values": {"plasma_frequency_eV": 4.31, "rms_fermi_velocity_1e5_m_per_s": 5.11, "resistivity_times_mean_free_path_1e-16_ohm_m2": 14.8, "lowest_plasma_frequency_eV": 3.84, "highest_plasma_frequency_eV": 5.12, "resistivity_times_mean_free_path_along_best_axis_1e-16_ohm_m2": 11.9, "resistivity_times_mean_free_path_along_worst_axis_1e-16_ohm_m2": 16.8, "spin_polarisation_of_current_percent": 46}, "structure": {"cell": {"a": 3.701, "c": 10.368}, "sites": [["Hf", "2a", 0, 0, 0], ["Mn", "4d", 0, 0.5, 0.25], ["Si", "4e", 0, 0, 0.3888]], "relaxed_in": "r²SCAN", "starting_structure": "a calculated one from the Open Quantum Materials Database"}, "ground_state": {"method": "r²SCAN", "program": "dft", "energy_above_hull_meV_per_atom": 18, "magnetic_order": "ferromagnetic"}, "notes_on_the_results": {"notes": ["The plasma frequency is 3.84 eV in the ab plane and 5.12 along c, with a root mean square of 4.31.", "The resistivity times λ is 16.8 × 10⁻¹⁶ Ω m² in the ab plane and 11.9 along c, with a harmonic mean of 14.8.", "The mean plasma frequency is 3.68 eV for the majority spin and 2.24 eV for the minority spin, which add in squares. In these sums the two spins have 0.17 and 0.21 states per eV and atom, with root-mean-square velocities of 6.52 and 3.57 × 10⁵ m/s. With one relaxation time, the current's spin polarisation is 46%, in favour of the majority spin."]}, "run_times": {"this_property": ["r²SCAN single point with band energies (5 atoms, 1,568 k-points, bands at 100 k-points, spin-polarised): 17 s on 4 vCPUs (AMD EPYC).", "r²SCAN single point with band energies, 7 runs (5 atoms, 1,568 k-points, spin-polarised): from 10 s (bands at 264 k-points) to 16 s (bands at 625 k-points) on 16 vCPUs (AMD EPYC), summing to 93 s.", "BoltzTraP2, band interpolation and Boltzmann transport, 4 runs (5 atoms): from 8 s (8 bands, 100 irreducible k-points) to 27 s (9 bands, 1,724 irreducible k-points) on 4 vCPUs (AMD EPYC), summing to 54 s.", "Together these used 30 vCPU-minutes."]}}